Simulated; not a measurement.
{"formula": "RbBi2", "space_group": "Fd-3m", "property": "the elastic constants, and the bulk, shear and Young's moduli, in HSE06+D3", "method": {"name": "small strains in HSE06, starting from the crystal as relaxed in HSE06+D3", "program": "dft", "run_in": "HSE06+D3", "as_run": ["The DFT code strained the relaxed crystal in HSE06+D3. Its stresses are corrected for a coarse k-mesh by runs of r²SCAN+rVV10. r²SCAN+rVV10 has next to no gap there, so a second coarse mesh checks that correction."], "in_general": "The crystal is relaxed in HSE06, with D3 dispersion if its ground state is in HSE06+D3 or has layers, chains or molecules, and strained slightly along each independent direction, in its magnetic order. Each cell's atoms are relaxed on a coarse k-mesh, and r²SCAN's change of stress on a fine one corrects for that, except in magnetic, correlated or nearly gapless insulators. The moduli are Hill's means at 0 K. The DFT code relaxes the crystal and each strained cell's atoms, and gives the stresses. Our own scripts combine them and fit the constants.", "caveats": ["Those differ slightly, which adds to the error of any difference between the runs, and can by itself fail a check."]}, "notes": ["The DFT code strained the relaxed crystal in HSE06+D3. Its stresses are corrected for a coarse k-mesh by runs of r²SCAN+rVV10. r²SCAN+rVV10 has next to no gap there, so a second coarse mesh checks that correction."], "structure": {"origin_choice": 2, "cell": {"a": 9.394}, "sites": [["Rb", "8a", 0.125, 0.125, 0.125], ["Bi", "16d", 0.5, 0.5, 0.5]], "relaxed_in": "HSE06+D3", "starting_structure": "a calculated one from the Materials Project"}, "values": {"bulk_modulus_in_HSE06+D3_in_GPa": 36, "shear_modulus_in_HSE06+D3_in_GPa": 12, "Young's_modulus_in_HSE06+D3_in_GPa": 33}, "notes_on_the_results": {"notes": ["Elastic constants in GPa (atoms relaxed under strains of about 2%): C₁₁ = 53.5, C₁₂ = 27.8, C₄₄ = 12.0.", "A polycrystal, by Hill's mean: bulk modulus 36.4 GPa, shear modulus 12.3 GPa, Young's modulus 33.2 GPa, Poisson's ratio 0.35.", "With 125 k-points on the coarse mesh in place of 64, the bulk and shear moduli are 36.2 and 9.6 GPa, and single strains' stiffnesses move by up to 27%.", "Held at HSE06+D3's lattice and not its own, and with its atoms relaxed, r²SCAN+rVV10 gives a bulk modulus of 42.2 GPa and a shear modulus of 13.0 GPa."], "on_the_method": {"caveats": ["With 125 k-points on the coarse mesh in place of 64, the bulk and shear moduli are 36.2 and 9.6 GPa, and single strains' stiffnesses move by up to 27%."]}}, "run_times": {"this_calculation": ["r²SCAN+rVV10 relaxation in a fixed cell for the elastic constants, 3 runs (6 atoms, 10×10×10 k-mesh): from 6 s (1 step) to 44 s (3 steps) on 16 vCPUs, summing to 76 s.", "HSE06+D3 relaxation in a fixed cell for the elastic constants, 2 runs (6 atoms, 4×4×4 k-mesh, 1 step): 23 to 40 s each on 16 vCPUs.", "r²SCAN+rVV10 single point for the elastic constants, 4 runs (6 atoms): from 5 s to 14 s (both of those: 5×5×5 k-mesh) on 4 vCPUs, summing to 44 s.", "r²SCAN+rVV10 single point for the elastic constants, 2 runs (6 atoms, 10×10×10 k-mesh): 8 to 10 s each on 16 vCPUs (AMD EPYC).", "HSE06+D3 single point for the elastic constants, 2 runs (6 atoms, 5×5×5 k-mesh): 52 s each on 16 vCPUs (AMD EPYC).", "Together these used 73 vCPU-minutes."]}}